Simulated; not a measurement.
{"film": "amorphous In–Ga–Zn oxide (In:Ga:Zn = 2:3:1)", "defect": "an oxygen vacancy", "method": "Plane-wave PAW DFT in VASP 6.6.1, with the potentials In_d, Ga_d_GW, Zn, O and H, at 450 eV, in a periodic amorphous cell of about 72 metal atoms, made self-consistent at the one k-point (¼, ¼, ¼). Each run begins with a rough one in PBEsol, which in a charged cell gives a BRMIX warning, as it starts from neutral atoms. Every run is a single point at a structure that r²SCAN relaxed in our DFT code, in a cell that a learned potential had quenched. A defect's structure is a minimum from a search about one site. It needn't be the lowest there, nor its charge the stable one. The cell has one defect for about 100 O, and a uniform background cancels any charge. Its O are matched to the perfect film's by the least movement, which also names any vacant site, and a distance from the defect is from the nearest of that site and its H. r²SCAN and LAK are meta-GGAs, and HSE06 is a screened hybrid. A hyperfine coupling, as ESR or ENDOR sees it, is between the cell's one unpaired electron and a nucleus, with the atoms at rest, scalar relativity and no spin–orbit coupling. It has an isotropic (Fermi contact) part and a dipolar one, and its principal values include both. The core's polarisation is included for O, and left out for the metals. The nuclear g-factors are 5.586 for ¹H, −0.758 for ¹⁷O, 1.231 for ¹¹⁵In, 1.344 for ⁶⁹Ga and 0.350 for ⁶⁷Zn, from PySCF's table. An atom's spin is that within its own sphere, so the atoms' spins add up to less than one, and H's small sphere holds only about 37% of a neutral H atom's. The spread is the share of the atoms over which the spin lies, by the participation ratio of their spins' sizes. The pattern's standard deviation is that in field of all the ESR lines together, resolved splittings included, from the couplings of all the cell's In, Ga and H, taken as those isotopes, over all directions, at a g of 2 and in a much greater field. It isn't one line's width, and where one nucleus gives most of it, ESR may see separate lines. In, Ga and Zn count as bonded to O within 2.65, 2.35 and 2.5 Å, and to H within 2.45, 2.2 and 2.25, and H to O within 1.3.", "film's_making": "The film is modelled by 8 cubic, periodic and stoichiometric cells of 174 atoms, with no surface and no hydrogen of their own. A learned potential cooled each from a melt, at 10 K/ps from 1,900 to 700 K, at no pressure. r²SCAN relaxed the cells to zero pressure, though a cube keeps a shear stress of about 1 GPa, and aged them: it put a vacancy (neutral, and +2) or a proton at each O, or a hydride beside each metal atom, relaxed, undid that and relaxed again, and kept any form that was over 0.04 eV lower with no O–O or metal–metal bond. A wider search can still find lower ones. A sputtered or ALD film isn't made so, and its structure may differ.", "known_errors": "Such a form is almost never the stable one, and many sites have none. Of about 2,100, 99% lay over the mean of the two neighbouring charges in HSE06, and a neutral H atom by 1.7 to 3.2 eV. In eight small radicals in r²SCAN, each element's largest principal values were on average within 3% of those of PySCF with all electrons. In another, whose spin lies in a p orbital of O, r²SCAN's isotropic part there was 50% too large, and HSE06's 4%. At a Zn with spin in its d shell, the core's term that is left out can exceed the isotropic coupling. In six defects' cells in r²SCAN, four k-points moved the largest isotropic coupling by at most 3%, though in three the gap closed, so a larger cell, which wasn't tried, might not hold the electron so. LAK's and HSE06's values are at r²SCAN's structure, and would differ at their own. No second code has repeated a film.", "lab_check": "Against the largest principal values at ten nuclei, of interstitial Zn in ZnSe, H in CaF₂, muonium in MgO and the radicals ZnH, GaO and InO, HSE06's median miss was 5%, with eight within 30%, which passes our bars of 15% and three quarters. r²SCAN's was 5%, and LAK's 6%. But the only Ga and In among them, in GaO and InO, were 46 and 68% too small in HSE06, 30 and 44% in r²SCAN, and 10 and 12% in LAK. We found no measured coupling of a vacancy, or in a film.", "series": "Hyperfine couplings: oxygen vacancies in amorphous In–Ga–Zn oxide (In:Ga:Zn = 2:3:1)", "cell": {"name": "cell 1, site 162", "atoms_with_no_defect": "In24 Ga36 Zn12 O102", "side_Å": 13.03, "film's_density_g/cm³": 5.81}, "charge": "+1", "metals_about_the_vacant_site_in_the_perfect_film": "InGa2", "atoms_within_4_Å_of_the_defect_or_described_below,_by_their_numbers_in_this_cell,_xyz_in_Å": "the vacant site: 0.00 0.00 0.00; Ga 37: 0.45 0.88 1.38; In 15: 0.93 -1.88 -0.32; O 135: 0.93 -0.74 -2.15; O 110: -1.08 -2.09 -0.76; O 144: -0.19 2.29 -1.17; Ga 43: -2.20 -0.68 -1.17; Ga 27: 0.16 0.96 -2.46; O 132: 1.55 -0.38 2.35; O 78: 1.73 2.10 0.82; O 128: -2.85 -0.04 0.40; O 79: 2.78 -0.92 -0.11; O 126: -0.95 1.76 2.26; O 165: -1.71 0.47 -2.48; Ga 38: -2.69 1.23 1.74; Ga 47: 1.62 2.92 -0.88; O 138: 2.18 1.56 -2.18; Ga 58: 3.01 -0.08 -1.77; O 116: -1.43 -1.33 2.98; O 164: 1.06 -3.15 1.34; Ga 42: 3.28 -0.34 1.56; In 21: 0.34 -2.41 3.11; Ga 50: -1.14 3.55 2.89; In 17: -2.09 3.25 -1.36", "electrons": "one more than O²⁻, OH⁻, H⁻ and H₂ need", "spin's_spread": {"r²SCAN": 0.031, "LAK": 0.031, "HSE06": 0.028}, "atom_with_the_most_spin_in_its_sphere": {"r²SCAN": "Ga 37", "LAK": "Ga 37", "HSE06": "Ga 37"}, "nuclei,_which_are_any_H_and_the_atoms_with_the_most_spin_or_contact_density": [{"nucleus": "⁶⁹Ga of atom 37", "neighbours": "O at 1.86, 1.87 and 1.93 Å; nearest metal Ga at 3.04 Å", "from_the_defect_Å": 1.7, "in_the_perfect_film": "O at 1.83, 1.85, 1.86 and 1.90 Å; nearest metal Ga at 2.97 Å", "moved_from_there_Å": 0.12, "spin_in_s,_p_and_d": {"r²SCAN": "0.130 0.109 0.006", "LAK": "0.134 0.109 0.005", "HSE06": "0.133 0.110 0.009"}, "isotropic_coupling_MHz": {"r²SCAN": 2557, "LAK": 2650, "HSE06": 2575}, "principal_values_MHz": {"r²SCAN": [2486, 2489, 2698], "LAK": [2573, 2576, 2801], "HSE06": [2501, 2504, 2719]}}, {"nucleus": "¹⁷O of atom 132", "neighbours_(and_how_many_O_each_metal_has)": "Ga at 1.90 Å (4 O), Ga at 1.93 Å (3 O), Zn at 2.12 Å (5 O), In at 2.48 Å (6 O)", "from_the_defect_Å": 2.84, "in_the_perfect_film": "Ga at 1.90 Å (4 O), Ga at 1.91 Å (4 O), Zn at 2.08 Å (5 O), In at 2.50 Å (6 O)", "moved_from_there_Å": 0.06, "spin_in_s,_p_and_d": {"r²SCAN": "0.008 0.072 0.000", "LAK": "0.009 0.075 0.000", "HSE06": "0.009 0.070 0.000"}, "isotropic_coupling_MHz": {"r²SCAN": -77, "LAK": -79, "HSE06": -77}, "principal_values_MHz": {"r²SCAN": [-62, -62, -106], "LAK": [-65, -65, -107], "HSE06": [-63, -63, -106]}}, {"nucleus": "¹⁷O of atom 126", "neighbours_(and_how_many_O_each_metal_has)": "Ga at 1.87 Å (3 O), Ga at 1.89 Å (4 O), Ga at 1.91 Å (4 O)", "from_the_defect_Å": 3.02, "in_the_perfect_film": "Ga at 1.86 Å (4 O), Ga at 1.90 Å (4 O), Ga at 1.91 Å (4 O)", "moved_from_there_Å": 0.03, "spin_in_s,_p_and_d": {"r²SCAN": "0.007 0.031 0.000", "LAK": "0.006 0.035 0.000", "HSE06": "0.007 0.030 0.000"}, "isotropic_coupling_MHz": {"r²SCAN": -61.4, "LAK": -60.8, "HSE06": -61.4}, "principal_values_MHz": {"r²SCAN": [-54.7, -55.1, -74.6], "LAK": [-54.0, -54.2, -74.2], "HSE06": [-54.6, -55.2, -74.6]}}, {"nucleus": "¹¹⁵In of atom 15", "neighbours": "O at 2.07, 2.09, 2.09, 2.16 and 2.32 Å; nearest metal Ga at 3.11 Å", "from_the_defect_Å": 2.13, "in_the_perfect_film": "O at 2.09, 2.10, 2.15, 2.16, 2.25 and 2.31 Å; nearest metal Ga at 3.00 Å", "moved_from_there_Å": 0.1, "spin_in_s,_p_and_d": {"r²SCAN": "0.011 0.014 0.008", "LAK": "0.009 0.014 0.009", "HSE06": "0.013 0.016 0.009"}, "isotropic_coupling_MHz": {"r²SCAN": 334, "LAK": 259, "HSE06": 355}, "principal_values_MHz": {"r²SCAN": [313, 314, 376], "LAK": [237, 238, 303], "HSE06": [332, 333, 401]}}, {"nucleus": "⁶⁹Ga of atom 50", "neighbours": "O at 1.78, 1.80, 1.91 and 1.93 Å; nearest metal Ga at 2.95 Å", "from_the_defect_Å": 4.72, "in_the_perfect_film": "O at 1.78, 1.80, 1.90 and 1.92 Å; nearest metal Ga at 2.94 Å", "moved_from_there_Å": 0.01, "spin_in_s,_p_and_d": {"r²SCAN": "0.004 0.004 0.001", "LAK": "0.004 0.004 0.001", "HSE06": "0.004 0.004 0.001"}, "isotropic_coupling_MHz": {"r²SCAN": 79.9, "LAK": 71.8, "HSE06": 70.8}, "principal_values_MHz": {"r²SCAN": [76.5, 77.0, 86.0], "LAK": [68.3, 68.7, 78.3], "HSE06": [67.5, 67.9, 76.9]}}, {"nucleus": "¹¹⁵In of atom 17", "neighbours": "O at 2.09, 2.13, 2.14, 2.15 and 2.30 Å; nearest metal Ga at 3.18 Å", "from_the_defect_Å": 4.09, "in_the_perfect_film": "O at 2.09, 2.12, 2.13, 2.15 and 2.36 Å; nearest metal Ga at 3.18 Å", "moved_from_there_Å": 0.06, "spin_in_s,_p_and_d": {"r²SCAN": "0.001 0.000 0.000", "LAK": "0.001 0.000 0.000", "HSE06": "0.001 0.000 0.000"}, "isotropic_coupling_MHz": {"r²SCAN": 35.8, "LAK": 24.1, "HSE06": 27.8}, "principal_values_MHz": {"r²SCAN": [35.4, 35.5, 36.6], "LAK": [23.6, 23.8, 24.8], "HSE06": [27.3, 27.4, 28.6]}}], "ESR_pattern's_standard_deviation_mT": {"whole": {"r²SCAN": 108.1, "LAK": 109.4, "HSE06": 109.4}, "without_the_nucleus_that_adds_most": {"r²SCAN": 35.3, "LAK": 27.4, "HSE06": 37.1}}, "run_times": ["r²SCAN single point with spin, and hyperfine couplings, in VASP (173 atoms): 3,109 s on 16 vCPUs (AMD EPYC).", "LAK single point with spin, and hyperfine couplings, in VASP (173 atoms): 1,553 s on 16 vCPUs (Intel Xeon).", "HSE06 single point with spin, and hyperfine couplings, in VASP (173 atoms): 5,294 s on 32 vCPUs (AMD EPYC)."]}